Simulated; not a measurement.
{"material": "amorphous SiO₂/largely crystalline HfO₂ with an oxide layer of 75% Sc and 25% La", "family": "dipole layers between amorphous silica and largely crystalline hafnia", "design": {"dopant": "La", "codopant": "Sc", "share": 75}, "added_cations_1e14_per_cm2": {"La": 1.81, "Sc": 5.44}, "method": "Learned potentials made this structure. NEP89 quenched the two films, and PET-MAD relaxed them, and then, with every mass set to 25 u, melted the middle of the stack at 5000 K, held it at 3200 K for 4.5 ps, cooled it to 1400 K in 9 ps and then to 100 K, and relaxed it. r²SCAN at 500 eV (PAW, Γ point, dipole correction) then relaxed it for up to 12 steps, towards 0.12 eV/Å. Atoms tagged 0 stayed where the potentials put them, and those tagged 2 moved as one body. The undoped stacks' and crystalline oxides' values were calculated beforehand in the DFT code, with the same PAW files. A threshold shift is the vacuum step of a blank, which is the same stack with a layer of HfO₂, less this stack's.", "check_against_measurements": "This method missed its check: for six elements, differences between mean shifts were 0.32 V off, where 0.25 was allowed and predicting no change gives 0.44. That supports a large change's direction, and not its size. The other quantities are unchecked. Measured with Sc alone, in other stacks: −0.05 V for a whole film of its oxide, with fixed charge taken out (Adachi et al., ECS Transactions 11(4), 157, 2007).", "limits": "There is no silicon channel, gate metal or fixed charge, and the layer was put at the interface by hand. The potentials have no explicit long-range electrostatics. PET-MAD's energies favour large dipoles more than r²SCAN's do, so it probably exaggerates differences between layers. The slab's free faces can set its gap. The melt's height is fixed by an assumed volume for each oxide, which the added thickness mostly repeats.", "note": "This is one small glass. Its step scatters from glass to glass by 0.6 to 1.2 V, depending on the layer, so only the mean of many is a prediction. A state's shares are as the DFT code divides it among the atoms, and another division would give other shares.", "zero_of_the_shifts": "The blank only adds HfO₂ to HfO₂, which should shift nothing, yet its vacuum step lies 0.26 ± 0.05 V from that of the stack with no layer, for an unknown cause. So the zero of these shifts is unsure by about that much, and those from the blank were mostly more negative than the measured ones.", "threshold_shift_of_all_cells_V": {"mean": -0.344, "standard_error": 0.061, "cells": 128, "mean_from_the_stack_with_no_layer": -0.079}, "r2SCAN": {"vacuum_step_hafnia_less_silica_eV": -0.707, "slab_gap_eV": 4.196, "highest_filled_state_shares": {"O": 0.95, "Si": 0.0, "Hf": 0.04, "Sc": 0.0, "La": 0.0}, "lowest_empty_state_shares": {"O": 0.34, "Si": 0.02, "Hf": 0.04, "Sc": 0.34, "La": 0.25}, "threshold_shift_V": -0.027, "largest_force_left_eV_per_angstrom": 1.063, "dopants": {"La": {"effective_coordination_number": 5.57, "oxygen_bond_angstrom": 2.44, "share_of_its_oxygens_on_Si": 0.55, "share_of_its_oxygens_on_Hf": 0.55}, "Sc": {"effective_coordination_number": 4.87, "oxygen_bond_angstrom": 2.069, "share_of_its_oxygens_on_Si": 0.4, "share_of_its_oxygens_on_Hf": 0.67}}, "Si_O_Si_bridges": 41, "oxygens_on_one_Si": 14, "O_O_bonds": 0}, "structure_from_the_learned_potentials": {"cell_angstrom": [10.5, 10.5, 29.0], "elements": "O O Si O O O O O O O Si O O O Si Si O O Si Si O O Si Si O O Si O Si Si O Si Si Si Si Si O Si Si O Si O Si O O O O O Si O O O O O O Si O O O O O O O Si O O Si O O O O O O Hf Hf Hf O O O Hf O O O O O Hf O O O Hf Hf Hf O O O Hf O O O O O Hf O O O O O O O Hf O O O O Hf O Hf O O Hf Hf O O O Hf O O O O O Hf O Hf Hf Hf Hf O Hf O O O Hf O Hf O Sc O O Sc O O O O O Sc Sc Sc O O O La O Sc La", "tags": "10100010110100101111011010000011100011111111101011110000100000100001011122112221211122111112122221211212212122121111121221112222222111121112222111111111111111111111", "positions_angstrom": [[8.418, 8.71, 10.147], [10.096, 2.97, 6.161], [1.776, 9.866, 11.288], [10.276, 7.886, 8.284], [8.275, 9.634, 7.64], [0.673, 5.413, 7.402], [7.232, 2.102, 9.115], [6.567, 9.819, 5.496], [0.983, 6.064, 9.794], [1.304, 0.888, 11.742], [7.968, 6.648, 6.51], [7.176, 7.551, 19.948], [10.433, 0.871, 7.705], [6.603, 4.826, 8.502], [7.51, 7.932, 11.275], [10.237, 1.318, 6.15], [4.066, 4.5, 13.186], [9.576, 1.755, 12.794], [7.985, 1.394, 13.223], [1.238, 4.896, 10.929], [8.426, 7.992, 5.654], [3.952, 1.944, 11.071], [5.054, 5.5, 12.364], [3.906, 7.888, 8.06], [0.848, 5.694, 12.296], [9.047, 0.356, 5.526], [1.273, 0.52, 8.536], [5.052, 3.951, 6.68], [8.095, 9.594, 6.028], [8.754, 8.41, 8.592], [5.613, 4.523, 11.053], [4.478, 8.329, 11.148], [3.113, 2.632, 9.903], [2.573, 0.771, 5.996], [4.541, 2.48, 7.131], [5.128, 10.182, 6.161], [3.354, 9.441, 11.609], [0.06, 1.883, 11.477], [8.664, 9.595, 15.05], [8.437, 7.594, 12.578], [6.896, 5.031, 10.097], [6.057, 8.689, 11.502], [2.965, 4.291, 14.364], [2.606, 4.143, 10.347], [0.389, 3.488, 11.373], [2.347, 10.496, 7.432], [6.933, 1.512, 12.037], [4.578, 6.407, 7.911], [8.615, 2.777, 9.523], [8.091, 4.015, 10.552], [7.125, 6.525, 10.564], [9.566, 1.635, 10.228], [7.896, 7.128, 8.079], [5.435, 1.147, 6.843], [3.135, 2.264, 6.335], [9.962, 4.317, 7.123], [7.939, 10.408, 13.852], [4.354, 2.448, 8.737], [2.32, 7.533, 7.821], [6.473, 6.124, 6.152], [8.878, 5.3, 6.4], [1.109, 0.936, 5.315], [4.259, 8.355, 9.548], [0.96, 6.769, 8.296], [9.624, 3.639, 8.57], [4.681, 8.892, 7.046], [5.628, 5.337, 7.303], [1.819, 1.916, 9.214], [3.78, 10.468, 5.237], [10.168, 9.059, 14.602], [2.283, 5.66, 14.834], [1.352, 9.895, 9.692], [5.826, 5.787, 21.753], [7.08, 2.285, 23.334], [8.706, 4.1, 18.402], [8.709, 0.53, 18.309], [8.549, 5.789, 21.939], [5.826, 2.286, 21.752], [5.788, 0.536, 23.709], [3.487, 4.08, 18.406], [5.787, 7.542, 23.708], [1.991, 7.518, 19.747], [1.992, 4.065, 19.839], [0.305, 3.9, 16.03], [0.534, 4.037, 23.7], [9.665, 7.537, 22.227], [4.74, 5.719, 18.074], [9.136, 0.137, 16.241], [10.083, 5.849, 17.982], [3.456, 0.542, 18.473], [0.735, 9.562, 16.345], [7.082, 9.284, 23.334], [4.773, 2.328, 18.035], [3.301, 2.288, 21.948], [5.829, 9.282, 21.751], [9.663, 4.037, 22.226], [0.534, 0.537, 23.701], [7.469, 2.478, 17.792], [8.55, 9.286, 21.94], [4.684, 4.024, 20.07], [1.892, 0.555, 15.892], [4.413, 7.54, 22.238], [10.125, 9.283, 18.091], [8.23, 7.535, 23.757], [2.975, 4.037, 23.76], [4.677, 7.53, 20.033], [5.787, 4.04, 23.709], [9.913, 6.274, 14.668], [8.228, 4.037, 23.753], [1.825, 9.286, 23.334], [9.943, 4.107, 20.044], [0.533, 7.537, 23.701], [7.254, 4.006, 19.859], [7.205, 0.658, 19.728], [6.09, 5.833, 19.619], [4.693, 9.37, 18.128], [0.843, 2.312, 19.641], [0.576, 5.781, 21.744], [7.765, 2.537, 14.336], [1.827, 5.785, 23.333], [7.082, 5.787, 23.334], [9.972, 7.529, 20.086], [4.68, 0.593, 20.085], [2.259, 2.338, 18.0], [9.664, 0.538, 22.228], [3.298, 9.29, 21.948], [2.974, 0.538, 23.763], [3.299, 5.789, 21.947], [0.573, 2.285, 21.746], [8.23, 0.536, 23.756], [4.414, 0.538, 22.24], [1.992, 0.601, 19.902], [0.863, 5.934, 16.228], [0.879, 9.279, 19.685], [6.102, 9.29, 19.597], [4.415, 4.04, 22.237], [3.625, 3.608, 15.758], [6.106, 2.337, 19.597], [1.508, 7.792, 16.239], [0.575, 9.282, 21.746], [8.546, 2.286, 21.94], [1.827, 2.287, 23.332], [2.973, 7.537, 23.762], [0.858, 5.827, 19.617], [7.557, 5.792, 18.168], [1.771, 2.472, 15.956], [4.268, 6.804, 11.74], [6.243, 5.908, 13.348], [5.862, 2.212, 10.614], [2.182, 5.656, 17.88], [9.93, 0.478, 20.046], [7.573, 9.292, 18.177], [7.764, 4.917, 15.579], [9.964, 2.279, 18.196], [3.472, 7.591, 18.37], [7.745, 6.6, 14.528], [10.481, 7.486, 13.051], [1.821, 3.186, 13.996], [7.784, 8.318, 15.488], [2.196, 9.452, 18.061], [6.273, 3.402, 15.833], [0.889, 8.774, 12.005], [8.598, 7.559, 18.529], [9.946, 4.015, 13.903]]}, "structure_after_r2SCAN": {"cell_angstrom": [10.5, 10.5, 29.0], "elements": "O O Si O O O O O O O Si O O O Si Si O O Si Si O O Si Si O O Si O Si Si O Si Si Si Si Si O Si Si O Si O Si O O O O O Si O O O O O O Si O O O O O O O Si O O Si O O O O O O Hf Hf Hf O O O Hf O O O O O Hf O O O Hf Hf Hf O O O Hf O O O O O Hf O O O O O O O Hf O O O O Hf O Hf O O Hf Hf O O O Hf O O O O O Hf O Hf Hf Hf Hf O Hf O O O Hf O Hf O Sc O O Sc O O O O O Sc Sc Sc O O O La O Sc La", "tags": "10100010110100101111011010000011100011111111101011110000100000100001011122112221211122111112122221211212212122121111121221112222222111121112222111111111111111111111", "positions_angstrom": [[8.401, 8.734, 10.133], [10.096, 2.97, 6.161], [1.792, 9.846, 11.25], [10.276, 7.886, 8.284], [8.275, 9.634, 7.64], [0.673, 5.413, 7.402], [7.232, 2.142, 9.02], [6.567, 9.819, 5.496], [0.986, 6.071, 9.772], [1.259, 0.833, 11.745], [7.968, 6.648, 6.51], [7.201, 8.076, 19.53], [10.433, 0.871, 7.705], [6.603, 4.826, 8.502], [7.458, 7.988, 11.247], [10.237, 1.318, 6.15], [3.997, 4.475, 13.171], [9.546, 1.763, 12.782], [7.916, 1.474, 13.085], [1.159, 4.89, 10.893], [8.426, 7.992, 5.654], [3.93, 1.982, 11.069], [5.049, 5.48, 12.42], [3.906, 7.888, 8.06], [0.591, 5.695, 12.191], [9.047, 0.356, 5.526], [1.273, 0.52, 8.536], [5.052, 3.951, 6.68], [8.095, 9.594, 6.028], [8.754, 8.41, 8.592], [5.621, 4.544, 11.087], [4.459, 8.334, 11.156], [3.086, 2.659, 9.902], [2.573, 0.771, 5.996], [4.541, 2.48, 7.131], [5.128, 10.182, 6.161], [3.37, 9.475, 11.608], [0.034, 1.853, 11.473], [8.719, 9.834, 14.886], [8.302, 7.738, 12.596], [6.885, 5.047, 10.106], [6.022, 8.753, 11.443], [2.786, 4.419, 14.274], [2.565, 4.162, 10.338], [0.392, 3.443, 11.346], [2.347, 10.496, 7.432], [6.996, 1.461, 11.789], [4.578, 6.407, 7.911], [8.604, 2.78, 9.507], [8.084, 4.021, 10.538], [7.116, 6.542, 10.582], [9.545, 1.63, 10.213], [7.896, 7.128, 8.079], [5.435, 1.147, 6.843], [3.135, 2.264, 6.335], [9.962, 4.317, 7.123], [7.734, 10.541, 13.815], [4.354, 2.448, 8.737], [2.32, 7.533, 7.821], [6.473, 6.124, 6.152], [8.878, 5.3, 6.4], [1.109, 0.936, 5.315], [4.23, 8.338, 9.558], [0.96, 6.769, 8.296], [9.624, 3.639, 8.57], [4.681, 8.892, 7.046], [5.628, 5.337, 7.303], [1.815, 1.919, 9.208], [3.78, 10.468, 5.237], [10.16, 9.382, 14.247], [2.132, 5.866, 14.438], [1.369, 9.891, 9.663], [5.827, 6.25, 21.353], [7.082, 2.748, 22.934], [8.701, 4.647, 17.704], [8.758, 1.042, 17.965], [8.55, 6.252, 21.539], [5.828, 2.749, 21.352], [5.79, 1.0, 23.309], [3.537, 4.561, 18.049], [5.788, 8.005, 23.308], [2.025, 7.882, 19.486], [2.021, 4.571, 19.489], [0.1, 4.421, 15.906], [0.535, 4.501, 23.301], [9.666, 8.001, 21.827], [4.809, 6.193, 17.696], [9.313, 0.519, 15.874], [10.102, 6.425, 17.593], [3.401, 0.862, 17.962], [0.839, 9.952, 16.035], [7.084, 9.747, 22.934], [4.945, 2.809, 17.566], [3.302, 2.752, 21.548], [5.83, 9.746, 21.351], [9.665, 4.501, 21.826], [0.536, 1.0, 23.301], [7.665, 2.756, 17.429], [8.552, 9.75, 21.54], [4.727, 4.46, 19.69], [2.153, 0.967, 16.039], [4.414, 8.004, 21.839], [10.213, 9.661, 17.707], [8.232, 7.999, 23.357], [2.977, 4.501, 23.361], [4.716, 7.993, 19.678], [5.789, 4.503, 23.309], [9.727, 6.489, 14.525], [8.229, 4.501, 23.353], [1.827, 9.75, 22.934], [9.953, 4.471, 19.506], [0.535, 8.001, 23.301], [7.258, 4.499, 19.221], [7.252, 1.125, 19.443], [6.17, 6.328, 19.215], [4.754, 9.79, 17.704], [0.884, 2.746, 19.28], [0.578, 6.245, 21.345], [7.598, 2.736, 14.032], [1.828, 6.248, 22.933], [7.084, 6.251, 22.934], [9.97, 7.992, 19.713], [4.668, 1.062, 19.625], [2.435, 2.811, 17.866], [9.665, 1.002, 21.828], [3.3, 9.753, 21.548], [2.976, 1.001, 23.363], [3.301, 6.252, 21.547], [0.575, 2.749, 21.346], [8.231, 0.999, 23.356], [4.416, 1.002, 21.84], [1.978, 0.926, 19.413], [0.886, 6.376, 15.926], [0.926, 9.61, 19.332], [6.126, 9.814, 19.206], [4.416, 4.503, 21.837], [3.361, 3.987, 15.76], [6.147, 2.78, 19.217], [1.512, 8.205, 15.582], [0.577, 9.746, 21.346], [8.548, 2.75, 21.54], [1.829, 2.75, 22.933], [2.974, 8.001, 23.362], [0.84, 6.242, 19.259], [7.609, 6.388, 17.724], [1.36, 2.838, 16.133], [4.317, 6.823, 11.8], [6.213, 5.802, 13.495], [5.828, 2.207, 10.496], [2.222, 6.164, 17.515], [9.934, 0.988, 19.673], [7.614, 9.869, 17.792], [7.846, 4.92, 15.681], [10.356, 2.506, 17.541], [3.535, 7.966, 18.073], [7.698, 6.733, 14.694], [10.345, 7.651, 12.97], [1.629, 3.281, 14.043], [8.04, 8.506, 15.532], [2.261, 9.62, 17.705], [6.085, 3.522, 15.566], [0.954, 8.66, 11.836], [8.631, 8.11, 18.088], [9.828, 4.182, 13.738]]}, "run_times": ["melt and quench of 2 cells with the learned potential PET-MAD, 64 runs (164 atoms): 1,986 to 5,424 s each on 4 vCPUs (AMD EPYC, Intel Xeon).", "r²SCAN relaxation, 128 runs (164 atoms): 110 to 802 s each on 16 vCPUs (AMD EPYC, Intel Xeon).", "HSE06 single point, 4 runs (164 atoms): 373 to 626 s each on 16 vCPUs (AMD EPYC, Intel Xeon)."]}